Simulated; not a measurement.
{"formula": "Sr2O(CN2)", "space_group": "R-3m", "property": "point defect", "of": {"defect": "interstitial Sr"}, "method": {"name": "HSE06 supercell at one k-point, with the atoms held where r²SCAN left them after a search in PBEsol, and corrected for its size", "program": "VASP 6.6.1, with our DFT code for the band gap and the permittivities, and pydefect 0.10.1 for the correction"}, "notes": ["Charges from +2 to −4 were calculated, in a supercell of 48 atoms whose images lie 9.9 Å apart. There, at one mean-value k-point, away from Γ, VASP relaxed 15 defect structures with PBEsol, and then, with r²SCAN, the best at each charge that the defect held. A relaxation stops, often at its first step in the second functional, once it is predicted to gain under 4 meV more in the first or 8 meV in the second, and that gain is counted. One that runs out of steps may have up to 50 meV left. The size correction (after Kumagai and Oba) uses a static permittivity of 10.6 to 11.8 by axis.", "VASP then ran HSE06 on six of the defect's structures and on the perfect cell, with the atoms held. Those are the states that were stable in r²SCAN or might become so, and the hybrid hasn't tested any other charge. The valence-band top is the perfect cell's highest level, moved by r²SCAN's step from its k-point to the true top, and the gap of 4.9 eV is HSE06's by our DFT code.", "Only its likeliest places were calculated, so a lower one may have been missed. Only the nearest neighbours are listed, so longer bonds may be left out.", "The remaining notes are on the crystal's structure and ground state.", "The gap in r²SCAN is typically 20 to 30% too narrow, by our tests."], "caution": "Some of these results are doubtful; see the notes after them.", "structure": {"cell": {"a": 3.806, "c": 24.217}, "sites": [["Sr", "6c", 0, 0, 0.2268], ["C", "3a", 0, 0, 0], ["O", "3b", 0, 0, 0.5], ["N", "6c", 0, 0, 0.0507]], "relaxed_in": "r²SCAN", "starting_structure": "a calculated one, made by putting other elements into a structure from the Materials Project or the Crystallography Open Database and relaxing it with the learned potential PET-OMat"}, "values": {"host_band_gap_eV": 4.91, "stable_charges": [2, 1, 0], "further_charges_may_be_stable": true, "transition_levels": [{"charges": "+2/+1", "above_valence_band_eV": 2.94, "below_conduction_band_eV": 1.98}, {"charges": "+1/0", "above_valence_band_eV": 3.54, "below_conduction_band_eV": 1.38}]}, "ground_state": {"method": "r²SCAN", "program": "our DFT code", "energy_above_hull_meV_per_atom": 27, "magnetic_order": "none"}, "notes_on_the_results": {"notes": ["The study in r²SCAN has these doubts. A charge more negative than 0 would be unusual for this defect, and isn't counted. Whether a charge more negative than 0 is stable isn't known, since that turns on an energy that this method can't give. The hybrid ran only on its structures, so a level beside a charge of −1 isn't settled here either.", "As the Fermi level rises through the gap, the defect's charge seems to go from +2 to +1, then 0, then −2. (+2/+1) lies 2.94 eV above the valence-band top and 1.98 eV below the conduction-band bottom. (+1/0) lies 3.54 eV above the valence-band top and 1.38 eV below the conduction-band bottom. (0/−2) isn't settled, and came out 4.46 eV above the valence-band top and 0.45 eV below the conduction-band bottom. It takes more than one electron at once, but there the charge −1 lies 0.02 eV higher, so near that a negative U isn't shown.", "Counting from the valence-band top, the study from r²SCAN's energies, in the same gap, has (+2/+1) at 2.85 eV; (+1/0) at 3.41 eV; (0/−1) at 4.36 eV; (−1/−2) at 4.40 eV. Not all of that study's levels are settled.", "At a charge of +2, it has 3 C at 2.47 Å, 6 N at 2.53 to 2.67 Å and 4 Sr at 3.13 to 3.44 Å. At a charge of +1, with one unpaired electron and 33% of the atoms' spin on one Sr, it has 3 C at 2.49 Å, 6 N at 2.59 to 2.62 Å and 4 Sr at 3.06 to 3.46 Å. At a charge of 0, it has 6 N at 2.36 to 2.68 Å and 3 C at 2.51 to 2.58 Å. At a charge of −2, it has 6 N at 2.42 to 2.70 Å and 3 C at 2.52 to 2.70 Å.", "At a charge of −1, HSE06 leaves a force of 0.9 eV/Å, net of any in the perfect cell, on an atom of a localised state that misses being stable by 0.02 eV, so that state might gain up to some tenths of an eV by relaxing.", "At a charge of −2 the defect has more electrons than its kind usually holds. The extra electrons may be trapped on the host's atoms beside it, and no run shows whether they would be lower if trapped far away.", "HSE06 often makes so wide a gap too narrow, by a few tenths of an eV or, in the widest, by over 2 eV, so levels may lie further from one edge or both than is given, and one just inside the true gap may be missed."], "on_the_method": {"known_error": "This sort of defect wasn't checked systematically, but donors' levels deeper than 0.1 eV were 0.3 eV from measured ones on average, and anion vacancies' 0.5 eV."}}, "run_times": {"this_property": ["Our DFT code, r²SCAN single point (6 atoms, 100 k-points): 4 s on 4 vCPUs (AMD EPYC).", "Our DFT code, HSE06 single point with band energies (6 atoms, 50 k-points, bands at 2 k-points): 16 s on 16 vCPUs (AMD EPYC).", "Our DFT code, r²SCAN single point with band energies (6 atoms, 256 k-points, bands at 4 k-points): 6 s on 4 vCPUs (AMD EPYC).", "Our DFT code, r²SCAN DFPT Γ-point phonons, permittivity and Born charges with their ground state (6 atoms, 100 k-points, further k-points of its own for the field's response): 22 s on 4 vCPUs (AMD EPYC).", "pydefect, finite-size charge corrections, 24 runs: 2 to 3 s each on 4 vCPUs, summing to 59 s.", "Its runs, timed or not, include those on the perfect crystal, and the semilocal search for the defect's structures."]}}